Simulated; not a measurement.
{"formula": "CO2", "space_group": "P4_2/mnm", "property": "refractive index and optical absorption", "method": {"name": "r²SCAN+rVV10 by independent particles, moved to HSE06's gap, without excitons, local fields, phonons or spin–orbit coupling", "program": "dft", "known_error": "In our tests on three crystals of molecules or rare-gas atoms the refractive index was 6 to 9% too high, partly because their relaxed cells are denser than the measured ones."}, "notes": ["Local fields, which are strong in a molecule or a molecular ion, would lower the index most along its bonds, and can halve the birefringence, though they hardly changed a carbonate's.", "The onsets rest on HSE06's gap, which is too narrow in such crystals, and leave out excitons, which lower a real edge and so take back much of that error, or reverse it. In our two tests, that gap lay 0.3 and 0.4 eV above the measured edge of absorption.", "The remaining notes are on the crystal's structure and ground state.", "In a crystal of molecules, the gap in r²SCAN+rVV10 was typically 35 to 45% narrower than by G₀W₀ in our tests."], "caution": "The crystal's structure or ground state is in some doubt; see the notes after the results.", "structure": {"cell": {"a": 4.193, "c": 4.604}, "sites": [["C", "2a", 0, 0, 0], ["O", "4f", 0.1957, 0.1957, 0]], "relaxed_in": "r²SCAN+rVV10", "starting_structure": "a calculated one from the Materials Project"}, "values": {"refractive_index_at_long_wavelengths": 1.51, "electronic_permittivity": 2.28, "refractive_index_at_589_nm": 1.52, "refractive_index_at_589_nm_by_polarisation": {"across c": 1.6, "along c": 1.34}, "birefringence_at_long_wavelengths": 0.251, "birefringence_at_589_nm": 0.261, "abbe_number": 68, "onset_of_direct_absorption_at_1_per_μm_eV": 9.29, "onset_above_band_gap_eV": 0.86, "onset_of_direct_absorption_at_10_per_μm_eV": 9.91, "direct_absorption_at_589_nm_per_μm": 0, "efficiency_of_an_ideal_solar_cell_0.5_μm_thick_by_direct_absorption_percent": 0.0}, "measured": ["Measured on CO2 (solid, Pa-3): refractive index 1.41 (at 589 nm).", "Measured on CO2 (cubic): refractive index 1.4 (at 589 nm, solid CO2)."], "ground_state": {"method": "r²SCAN+rVV10", "program": "dft", "energy_above_hull_meV_per_atom": 9, "magnetic_order": "none"}, "notes_on_the_results": {"notes": ["Every transition is moved up by 1.25 eV, which makes the least direct gap 8.95 eV, as in HSE06. The band gap in HSE06 is 8.43 eV, and without phonons nothing is absorbed between the two.", "The transition across r²SCAN+rVV10's least direct gap, at Γ, is forbidden or nearly so: its Kane energy 2|p|²/m is under 0.01 eV. The first transition at that point whose mean Kane energy is 1 eV or more lies 1.01 eV higher.", "Direct absorption that is under 1 per μm, but can still matter in a thick piece, begins at the least direct gap of 8.95 eV.", "The polarisations' onsets lie close together: their spread, from where one reaches 1 per μm to where all do, is 0.01 eV.", "Up to 16 eV, the mean ε₂, smoothed by 0.1 eV, has peaks of 13 at 10.6 eV and 1.4 at 14.2 eV.", "The remaining notes are on the crystal's structure and ground state.", "The crystal lies 9 meV per atom above another structure of this formula, a measured one (COD 9007643) in space group Pa-3."]}, "run_times": {"this_property": ["HSE06 single point (6 atoms, 64 k-points): 9 s on 16 vCPUs (AMD EPYC).", "r²SCAN+rVV10 single point with independent-particle optics (6 atoms, 192 k-points, 48-point k-mesh for the optics, 38 bands, k·p interpolation between the k-points): 24 s on 4 vCPUs (Intel Xeon).", "r²SCAN+rVV10 single point with independent-particle optics (6 atoms, 192 k-points, 1 k-point for the optics, 15 empty bands): 10 s on 4 vCPUs (Intel Xeon).", "Together these used 4.7 vCPU-minutes."]}}